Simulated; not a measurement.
{"formula": "C19H16CrO3Si", "space_group": "P-1", "property": "Bader charges", "method": {"name": "r²SCAN+rVV10, with Bader's analysis of an all-electron density by linearised augmented plane waves (LAPW), on the structure that was relaxed by PAW", "program": "dft", "known_error": "We give no figure for the error by LAPW, which is used since the crystal has a C–C bond under 1.3 Å. How the electrons of a short C–C bond, triple or double, are divided between its two carbons is sensitive to the method and the basis, so those carbons' own charges are less sure than an element's mean."}, "notes": ["Sites are numbered by element in the order of the structure's list, and are given only where an element's atoms differ by 0.05 e or more.", "A Bader charge is not an oxidation state: in a salt it's usually smaller, and in an alloy it also counts how the atoms share the space.", "Our own script averages the atoms' charges, and gives any maximum of the density on a bond between two like atoms of a non-metal or metalloid to those atoms.", "The remaining notes are on the crystal's structure and ground state.", "In a crystal of molecules, the gap in r²SCAN+rVV10 was typically 35 to 45% narrower than by G₀W₀ in our tests."], "structure": {"cell": {"a": 6.307, "b": 11.32, "c": 12.408, "alpha": 101.72, "beta": 101.37, "gamma": 92.93}, "sites": [["Cr", "2i", 0.083, 0.2391, 0.0433], ["H", "2i", 0.0242, 0.9749, 0.294], ["H", "2i", 0.072, 0.6812, 0.4652], ["H", "2i", 0.211, 0.8004, 0.3425], ["H", "2i", 0.1543, 0.6465, 0.6593], ["H", "2i", 0.1512, 0.5053, 0.699], ["H", "2i", 0.1836, 0.5535, 0.2558], ["H", "2i", 0.1853, 0.5129, 0.5623], ["H", "2i", 0.2651, 0.0977, 0.8547], ["H", "2i", 0.2961, 0.3214, 0.8719], ["H", "2i", 0.315, 0.9761, 0.6424], ["H", "2i", 0.3134, 0.0121, 0.0258], ["H", "2i", 0.384, 0.6201, 0.3779], ["H", "2i", 0.3798, 0.458, 0.0605], ["H", "2i", 0.4381, 0.6165, 0.2435], ["H", "2i", 0.3955, 0.149, 0.2149], ["H", "2i", 0.4593, 0.0981, 0.5227], ["Si", "2i", 0.4742, 0.4183, 0.2978], ["C", "2i", 0.0123, 0.2441, 0.5588], ["C", "2i", 0.0655, 0.8231, 0.3731], ["C", "2i", 0.0577, 0.8261, 0.8646], ["C", "2i", 0.0413, 0.0794, 0.6556], ["C", "2i", 0.0596, 0.626, 0.9305], ["C", "2i", 0.1358, 0.8248, 0.0775], ["C", "2i", 0.2017, 0.2151, 0.5198], ["C", "2i", 0.2312, 0.0515, 0.6191], ["C", "2i", 0.2255, 0.56, 0.6509], ["C", "2i", 0.2828, 0.2814, 0.4488], ["C", "2i", 0.307, 0.1576, 0.937], ["C", "2i", 0.3119, 0.119, 0.552], ["C", "2i", 0.3276, 0.2841, 0.9466], ["C", "2i", 0.3361, 0.1089, 0.0336], ["C", "2i", 0.3575, 0.5652, 0.2923], ["C", "2i", 0.3558, 0.3385, 0.3888], ["C", "2i", 0.374, 0.3611, 0.0542], ["C", "2i", 0.3824, 0.1875, 0.1409], ["C", "2i", 0.407, 0.3148, 0.154], ["O", "2i", 0.1434, 0.8682, 0.8047], ["O", "2i", 0.1492, 0.5392, 0.9134], ["O", "2i", 0.2735, 0.8663, 0.1553]], "relaxed_in": "r²SCAN+rVV10", "starting_structure": "a measured one from the Crystallography Open Database"}, "values": {"mean_charges_e": {"Cr": 1.2, "H": 0.04, "Si": 2.98, "C": -0.06, "O": -1.24}, "charges_of_unlike_sites_e": {"H1": 0.05, "H2": 0.04, "H3": 0.05, "H4": 0.03, "H5": 0.02, "H6": 0.03, "H7": 0.02, "H8": 0.09, "H9": 0.07, "H10": 0.04, "H11": 0.08, "H12": 0.03, "H13": 0.07, "H14": 0.01, "H15": 0.07, "H16": 0.03, "C1": -0.01, "C2": -0.02, "C3": 0.85, "C4": -0.02, "C5": 0.85, "C6": 0.84, "C7": 0.07, "C8": 0.0, "C9": -0.77, "C10": -0.6, "C11": -0.08, "C12": -0.01, "C13": -0.09, "C14": -0.1, "C15": -0.77, "C16": -0.41, "C17": -0.09, "C18": -0.09, "C19": -0.73}, "mean_basin_volumes_Å3": {"Cr": 8.9, "H": 6.9, "Si": 4.3, "C": 12.0, "O": 19.8}}, "ground_state": {"method": "r²SCAN+rVV10", "program": "dft", "energy_above_hull_meV_per_atom": 338, "magnetic_order": "none"}, "notes_on_the_results": {"notes": ["The basins leave out 3% of the cell, where the density is under 0.001 electrons per bohr³.", "The remaining notes are on the crystal's structure and ground state.", "Its volume ends 7% smaller than in the measured structure from which it began. The calculation leaves out thermal and zero-point expansion."]}, "run_times": {"this_property": ["r²SCAN+rVV10 all-electron LAPW single point with Bader charges (80 atoms, 54 k-points): 20 min on 16 vCPUs (Intel Xeon)."]}}